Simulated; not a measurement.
{"formula": "VP4O12", "space_group": "C2/m", "property": "electric field gradients and quadrupole couplings", "method": {"name": "r²SCAN+U (U = 1 eV on V)", "program": "dft", "known_error": "In our tests on 74 crystals, none a known magnet or with a U, 83 quadrupole couplings lay typically 10% from the measured ones, but small ones can be far off, and in four salts with nearly degenerate d orbitals Fe's Mössbauer splittings were mostly 1.6 to 3 times too large."}, "notes": ["The gradients are for atoms at rest. Vzz is the tensor's principal value of largest size. A coupling is the size of eQVzz/h, for the isotope's tabulated quadrupole moment Q (Stone, IAEA, INDC(NDS)-0833, 2021). A site's number counts its element's sites in the structure's order.", "The gradients are those of the magnetic state, whose order, uneven filling of the orbitals or slight distortion can give a site a gradient or an asymmetry that the structure's symmetry forbids. Where it makes a site's atoms differ, the largest is given. An NQR line leaves out the hyperfine field of that order, which would split it.", "The remaining notes are on the crystal's structure and ground state.", "r²SCAN+U can choose the wrong magnetic order, or give one to a crystal that really has none.", "A U can give moments to a compound with one d electron that really has none, as it does the metal SrVO₃, and VO₂, whose ions really pair."], "caution": "The crystal's structure or ground state is in some doubt; see the notes after the results.", "values": {"sites": {"V": {"Vzz_1e21_V_per_m2": 2.73, "asymmetry": 0.12, "Vzz_axis": "at 17° to its shortest bond (to O)", "isotope": "51V", "quadrupole_coupling_size_MHz": 3.44, "highest_NQR_line_MHz": 0.736}, "P1": {"Vzz_1e21_V_per_m2": -8.24, "asymmetry": 0.37}, "P2": {"Vzz_1e21_V_per_m2": -5.78, "asymmetry": 0.48}, "O1": {"Vzz_1e21_V_per_m2": 13.3, "asymmetry": 0.42, "isotope": "17O", "quadrupole_coupling_size_MHz": 8.22, "highest_NQR_line_MHz": 2.39}, "O2": {"Vzz_1e21_V_per_m2": 14.8, "asymmetry": 0.25, "isotope": "17O", "quadrupole_coupling_size_MHz": 9.14, "highest_NQR_line_MHz": 2.71}, "O3": {"Vzz_1e21_V_per_m2": 6.31, "asymmetry": 0.02, "isotope": "17O", "quadrupole_coupling_size_MHz": 3.91, "highest_NQR_line_MHz": 1.17}, "O4": {"Vzz_1e21_V_per_m2": 13.4, "asymmetry": 0.45, "isotope": "17O", "quadrupole_coupling_size_MHz": 8.28, "highest_NQR_line_MHz": 2.4}, "O5": {"Vzz_1e21_V_per_m2": 9.04, "asymmetry": 0.2, "isotope": "17O", "quadrupole_coupling_size_MHz": 5.59, "highest_NQR_line_MHz": 1.66}, "O6": {"Vzz_1e21_V_per_m2": 9.51, "asymmetry": 0.23, "isotope": "17O", "quadrupole_coupling_size_MHz": 5.89, "highest_NQR_line_MHz": 1.75}, "O7": {"Vzz_1e21_V_per_m2": 9.82, "asymmetry": 0.3, "isotope": "17O", "quadrupole_coupling_size_MHz": 6.08, "highest_NQR_line_MHz": 1.79}}}, "structure": {"cell": {"a": 16.829, "b": 12.643, "c": 5.172, "beta": 102.7}, "sites": [["V", "4e", 0.25, 0.25, 0], ["P", "8j", 0.0801, 0.2274, 0.1718], ["P", "8j", 0.195, 0.381, 0.4666], ["O", "4g", 0, 0.2821, 0], ["O", "4i", 0.3266, 0, 0.6128], ["O", "8j", 0.0685, 0.1312, 0.3089], ["O", "8j", 0.1093, 0.3276, 0.368], ["O", "8j", 0.1415, 0.2286, 0.9886], ["O", "8j", 0.2216, 0.374, 0.7619], ["O", "8j", 0.2462, 0.1602, 0.6895]], "relaxed_in": "r²SCAN+U (U = 1 eV on V)", "starting_structure": "a calculated one from the Materials Project"}, "ground_state": {"method": "r²SCAN+U", "program": "dft", "energy_above_hull_meV_per_atom": 38, "magnetic_order": "ferromagnetic", "kind_of_order_is_decided_in_this_method": false}, "notes_on_the_results": {"notes": ["Among the atoms of V, Vzz lies along 2 different directions.", "By Löwdin's projections, V's d orbitals hold 3.04 electrons, and dxy + dx²−y² − (dxz + dyz)/2 − dz² is +0.50, with z along the axis of Vzz. These counts move charge from anions to cations, so they compare only between sites with like neighbours, and to about 0.03 electron. A positive imbalance makes Vzz more positive, but uneven p orbitals, which aren't counted, often outweigh it.", "The remaining notes are on the crystal's structure and ground state.", "Another structure of this formula, one from the Materials Project in space group Pbcn, lies 19 meV per atom below the crystal.", "The magnetic order is undecided, since the lowest states are too close to rank with confidence.", "The gap depends on the order: in r²SCAN+U and on the same k-points, another state, with opposed spins and no net moment, has a gap that is 0.18 eV wider.", "The electrons with a U may settle in several states, and this is the lowest that a search found in this cell."]}, "run_times": {"this_property": ["r²SCAN+U single point with electric field gradients (34 atoms, 96 k-points, spin-polarised): 67 s on 16 vCPUs (AMD EPYC).", "r²SCAN+U single point (34 atoms, 96 k-points, spin-polarised): 84 s on 16 vCPUs (AMD EPYC).", "Together these used 40 vCPU-minutes."]}}